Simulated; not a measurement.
{"stack_from_the_bottom_up": "Mo(110) | Y-terminated Al2Y(111)", "subject": "The electrical resistance and the adhesion of a clean, sharp join of two conductors, as at the floor of a via in a chip's wiring.", "series": ["Sharp joins with Mo(110) (what changes is the other conductor, and with it the match of the lattices)", "Sharp joins with Y-terminated Al2Y(111) (what changes is the other conductor, and with it the match of the lattices)"], "method": {"structure": "Plane-wave PAW r²SCAN in our DFT code, at 0 K, with a smooth cutoff centred on 450 eV and no spin–orbit coupling. The slab has 205 atoms and 161 Å², with vacuum beyond it and a dipole correction. Its crystals share one plane lattice, at which each bulk was relaxed along the normal. Each lead's outer planes keep that bulk's spacing, and the upper ones move as one block. The rest was relaxed with 6 k-points in the plane and 0.2 eV of Gaussian smearing, with spin. The candidate forms were ranked without spin, and only the lowest few were tried with it.", "search": "The learned potentials PET-MAD-XS and PET-MAD proposed forms, in 450 relaxations and short anneals. Those varied each crystal's translation and twin, and the number of each lead's atoms at its face (by whole formula units), which come from or go to its bulk. 2 of 2 independent searches ended within 0.01 J/m² of PET-MAD's lowest. r²SCAN relaxed 6 forms, and the lowest that kept both leads' crystals whole is given. The faces, their terminations and orientation, and the repeat were chosen, and not searched. The interfaces were kept sharp, so mixing and reaction weren't tried.", "resistance": "Landauer transmission at zero bias between two semi-infinite perfect crystals, from plane-wave PAW DFT in our DFT code, in r²SCAN, PBEsol and LAK (the meta-GGA of Lebeda, Aschebrock and Kümmel), all on one structure. The junction's potential comes from a slab of 422 atoms, with about 15 Å or more of each crystal, k-points that span 38 Å or more, a Gaussian smearing of 0.1 eV and no search for lower electronic states. Each crystal's potential comes from a bulk run of its own. The plane waves fade out smoothly around 450 eV in r²SCAN, 300 eV in PBEsol and 570 eV in LAK. The conductance per area, G, is averaged over the electrons' energies at 300 K, with the atoms at rest, and is summed over 42 inequivalent k-points in r²SCAN, on a fixed mesh of 10×8. With G₁ and G₂ the perfect crystals' ballistic conductances, the specific resistance is 1/G − (1/G₁ + 1/G₂)/2, a formula that takes the arriving electrons' directions to be randomised. 1 fΩ m² is 10⁻¹⁵ Ω m².", "adhesion": "The work of adhesion parts two materials. A bare lead is left with a perfect, pure face, for which any atoms come from or go to its bulk. Each half keeps the stack's plane lattice, and was shaken and relaxed by r²SCAN, with no search for reconstructions. The energies are single points with 12 k-points and 0.15 eV of smearing, extrapolated to none, each with a search for lower electronic states, which tries other magnetic orders in r²SCAN only. PBEsol and RPBE use r²SCAN's structures, scaled evenly to their own mean volume of the two leads."}, "checks_and_errors": {"resistance": "This method missed its lab check. On sharp joins of 27 pairs of elemental metals, the main method differed from the resistances measured in cold, mostly sputtered multilayers by a factor of 1.8 on average, with 16 too high, and several off by over threefold. A magnet counted by a quarter of the sum of its two spins' resistances. Without the 4 pairs that mix most in those samples the mean factor was 1.6. Where two pairs' measurements differ by over 75%, it ordered them rightly 83% of the time. Through a layer of h-BN it was many orders of magnitude under the one measurement, whose transferred sheet may not have been in clean contact. We found no usable measurement for a conducting liner, a residue or a compound's join. As a second code, SIESTA with TBtrans repeated 88 of our smaller junctions in PBEsol, on the same structures and by the same formula. Of those, 53 had a liner or residue, and 81 were drawn at random. It gave no result on 2 more. It hadn't finished 2 more. Our DFT code's whole resistance differed from SIESTA's by a median 1.9%, and by at most 17%.", "adhesion": "Works of adhesion missed our lab check, on 12 similar pairs, nearly all with Cu. Clean cells at 0 K differed from the measurements, most of which were made hot, by 99% of their size on average (10 too high).", "our_tests_of_these_stacks": "In 12 stacks, longer leads with refined k-points moved the resistance by under 4%, but by 9% through graphene. In eight, denser k-points moved the work by under 1%. Relaxing 4 Å more of each lead moved the work by up to 3%, and the resistance by up to 4% in six joins and by 5, 9 and 21% through three crystalline films. In 12 joins drawn at random, a search of twice the effort from another seed found a form over 0.01 J/m² lower once, by 0.02 J/m². Another orientation can change both values far more. ", "limits": "A real join is often rough, mixed or contaminated. A small repeat has no widely spaced misfit dislocations, and fixes the crystals' orientation and strain."}, "layers_in_r²SCAN": {"lower Mo": {"crystal": "bcc", "surface_cells": 23, "principal_strains_in_the_plane_percent": [1.1, -1.5], "strain_along_the_normal_percent": 0.0}, "upper Al2Y": {"crystal": "C15", "surface_cells": 6, "principal_strains_in_the_plane_percent": [1.5, -1.1], "strain_along_the_normal_percent": -0.1, "least_angle_between_its_closest_rows_and_those_of_the_crystal_below_deg": 9}, "atoms_added_to_the_lower_and_the_upper_lead's_perfect_face": [0, 0]}, "resistance": {"by_method": {"r²SCAN": {"specific_resistance_fOhm_m2": 2.19, "conductance_per_fOhm_m2": 0.2629, "perfect_crystal's_ballistic_conductance_per_fOhm_m2": {"lower Mo": 1.16, "upper Al2Y": 0.423}, "percent_of_channels_reflected": {"lower Mo": 77.4, "upper Al2Y": 37.8}, "percent_that_must_reflect_for_want_of_a_channel_at_the_same_wavevector_of_this_cell": {"lower Mo": 64.0, "upper Al2Y": 0.0}, "change_in_the_resistance_on_every_other_k_point_percent": 0.2}, "PBEsol": {"specific_resistance_fOhm_m2": 2.1, "conductance_per_fOhm_m2": 0.272, "perfect_crystal's_ballistic_conductance_per_fOhm_m2": {"lower Mo": 1.2, "upper Al2Y": 0.433}, "percent_of_channels_reflected": {"lower Mo": 77.3, "upper Al2Y": 37.1}, "percent_that_must_reflect_for_want_of_a_channel_at_the_same_wavevector_of_this_cell": {"lower Mo": 64.0, "upper Al2Y": 0.0}, "change_in_the_resistance_on_every_other_k_point_percent": 0.0}, "LAK": {"specific_resistance_fOhm_m2": 2.31, "conductance_per_fOhm_m2": 0.2515, "perfect_crystal's_ballistic_conductance_per_fOhm_m2": {"lower Mo": 1.12, "upper Al2Y": 0.41}, "percent_of_channels_reflected": {"lower Mo": 77.5, "upper Al2Y": 38.6}, "percent_that_must_reflect_for_want_of_a_channel_at_the_same_wavevector_of_this_cell": {"lower Mo": 63.0, "upper Al2Y": 0.0}, "change_in_the_resistance_on_every_other_k_point_percent": 0.6}}, "range_across_methods_as_percent_of_their_mean": 9.3, "what_it_adds_to_a_via_of_10_by_10_nm_in_r²SCAN_ohm": 21.9, "specific_resistance_if_the_join_scattered_every_electron_at_random_from_r²SCAN's_leads_fOhm_m2": 1.61}, "adhesion": {"lower Mo | upper Al2Y": {"work_of_adhesion_J_m2": {"r²SCAN": 2.74, "PBEsol": 2.99, "RPBE": 2.36}, "work_functions_of_the_parted_faces_in_r²SCAN_eV": {"lower half": 4.55, "upper half": 3.18}}}, "other_low_forms": [{"r²SCAN_energy_over_the_given_form_J_m2": 0.004, "atoms_added_to_the_lower_and_the_upper_lead's_perfect_face": [-1, 0], "r²SCAN_specific_resistance_fOhm_m2": 2.2}], "with_copper_for_comparison": {"Cu(111) | Mo(110)": {"specific_resistance_fOhm_m2": {"r²SCAN": 1.46, "PBEsol": 1.39, "LAK": 1.53}, "work_of_adhesion_J_m2": {"r²SCAN": 3.58, "PBEsol": 3.82, "RPBE": 2.85}}, "Cu(111) | Y-terminated Al2Y(111)": {"specific_resistance_fOhm_m2": {"r²SCAN": 1.74, "PBEsol": 1.63, "LAK": 1.85}, "work_of_adhesion_J_m2": {"r²SCAN": 2.55, "PBEsol": 2.69, "RPBE": 2.08}}}, "bonds_and_charges_in_r²SCAN": {"lower Mo | upper Al2Y": {"spacing_of_the_two_first_layers_A": 2.33, "their_ranges_of_heights_A": [0.4, 0.1], "pairs_of_the_two_materials": {"Mo-Al": {"shortest_A": 2.63, "within_3.19_A": {"per_nm2": 11.2, "mean_A": 2.91}}, "Mo-Y": {"shortest_A": 2.57, "within_3.48_A": {"per_nm2": 16.8, "mean_A": 3.09}}}, "atoms_at_the_interface": {"lower Mo": {"Mo": {"atoms": 23, "mean_bader_charge_e": -0.32, "mean_hirshfeld_moment_muB": 0.0}}, "upper Al2Y": {"Y": {"atoms": 6, "mean_bader_charge_e": 1.24, "mean_hirshfeld_moment_muB": 0.0}, "Al": {"atoms": 3, "mean_bader_charge_e": -0.38, "mean_hirshfeld_moment_muB": 0.0}}}}, "the leads' deeper relaxed planes": {"lower Mo": {"Mo": {"atoms": 46, "mean_bader_charge_e": 0.02, "mean_hirshfeld_moment_muB": 0.0}}, "upper Al2Y": {"Y": {"atoms": 18, "mean_bader_charge_e": 1.4, "mean_hirshfeld_moment_muB": 0.02}, "Al": {"atoms": 24, "mean_bader_charge_e": -0.71, "mean_hirshfeld_moment_muB": 0.0}}}, "net_bader_charge_e_per_nm2": {"lower Mo": -4.2, "upper Al2Y": 4.2}}, "notes": ["r²SCAN found moments of up to 0.6 μB in the stack and 0.7 μB in the upper half, counting the slab's far faces.", "RPBE found moments of up to 0.4 μB in the stack and 0.4 μB in the upper half, counting the slab's far faces."], "structure": {"about": "The relaxed slab. Its first 46 atoms and its next 36 are perfect crystal, which the lower and the upper lead continue.", "cell_A": [[11.1795, 0.0, 0.0], [3.1534, 14.3906, 0.0], [0.0, 0.0, 35.0]], "atoms_A": [["Mo", 6.107, 1.251, 8.729], ["Mo", 7.141, 3.754, 8.729], ["Mo", 8.176, 6.257, 8.729], ["Mo", 9.21, 8.759, 8.729], ["Mo", 10.245, 11.262, 8.729], ["Mo", 11.279, 13.765, 8.729], ["Mo", 9.16, 1.877, 8.729], ["Mo", 10.195, 4.38, 8.729], ["Mo", 11.229, 6.882, 8.729], ["Mo", 12.264, 9.385, 8.729], ["Mo", 13.298, 11.888, 8.729], ["Mo", 0.0, 0.0, 8.729], ["Mo", 1.034, 2.503, 8.729], ["Mo", 2.069, 5.005, 8.729], ["Mo", 3.103, 7.508, 8.729], ["Mo", 4.138, 10.011, 8.729], ["Mo", 5.172, 12.514, 8.729], ["Mo", 3.053, 0.626, 8.729], ["Mo", 4.088, 3.128, 8.729], ["Mo", 5.122, 5.631, 8.729], ["Mo", 6.157, 8.134, 8.729], ["Mo", 7.191, 10.636, 8.729], ["Mo", 8.226, 13.139, 8.729], ["Mo", 7.634, 1.564, 6.5], ["Mo", 8.668, 4.067, 6.5], ["Mo", 9.703, 6.57, 6.5], ["Mo", 10.737, 9.072, 6.5], ["Mo", 11.772, 11.575, 6.5], ["Mo", 12.806, 14.078, 6.5], ["Mo", 10.687, 2.19, 6.5], ["Mo", 11.722, 4.693, 6.5], ["Mo", 1.577, 7.195, 6.5], ["Mo", 2.611, 9.698, 6.5], ["Mo", 3.646, 12.201, 6.5], ["Mo", 1.527, 0.313, 6.5], ["Mo", 2.561, 2.816, 6.5], ["Mo", 3.596, 5.318, 6.5], ["Mo", 4.63, 7.821, 6.5], ["Mo", 5.665, 10.324, 6.5], ["Mo", 6.699, 12.826, 6.5], ["Mo", 4.58, 0.939, 6.5], ["Mo", 5.615, 3.441, 6.5], ["Mo", 6.649, 5.944, 6.5], ["Mo", 7.684, 8.447, 6.5], ["Mo", 8.718, 10.949, 6.5], ["Mo", 9.753, 13.452, 6.5], ["Al", 3.288, 2.123, 24.829], ["Al", 8.878, 2.123, 24.829], ["Al", 3.527, 11.717, 24.829], ["Al", 9.117, 11.717, 24.829], ["Al", 11.792, 6.92, 24.829], ["Al", 6.203, 6.92, 24.829], ["Al", 7.779, 14.115, 24.829], ["Al", 13.369, 14.115, 24.829], ["Al", 4.865, 9.318, 24.829], ["Al", 10.455, 9.318, 24.829], ["Al", 1.951, 4.521, 24.829], ["Al", 7.54, 4.521, 24.829], ["Al", 6.083, 2.123, 24.829], ["Al", 0.493, 2.123, 24.829], ["Al", 6.322, 11.717, 24.829], ["Al", 11.912, 11.717, 24.829], ["Al", 3.408, 6.92, 24.829], ["Al", 8.997, 6.92, 24.829], ["Y", 4.975, 14.111, 26.53], ["Y", 10.565, 14.111, 26.53], ["Y", 2.06, 9.314, 26.53], ["Y", 7.65, 9.314, 26.53], ["Y", 10.326, 4.517, 26.53], ["Y", 4.736, 4.517, 26.53], ["Al", 4.66, 1.321, 27.095], ["Al", 10.25, 1.321, 27.095], ["Al", 4.899, 10.915, 27.095], ["Al", 10.489, 10.915, 27.095], ["Al", 1.985, 6.118, 27.095], ["Al", 7.574, 6.118, 27.095], ["Y", 1.909, 2.922, 27.66], ["Y", 7.498, 2.922, 27.66], ["Y", 13.327, 12.515, 27.66], ["Y", 7.737, 12.515, 27.66], ["Y", 10.413, 7.719, 27.66], ["Y", 4.823, 7.719, 27.66], ["Mo", 1.371, 0.417, 15.463], ["Mo", 2.593, 2.833, 15.166], ["Mo", 3.569, 5.356, 15.465], ["Mo", 4.68, 7.821, 15.109], ["Mo", 5.811, 10.299, 15.505], ["Mo", 6.559, 12.835, 15.362], ["Mo", 4.497, 0.886, 15.375], ["Mo", 5.549, 3.358, 15.437], ["Mo", 6.598, 5.845, 15.466], ["Mo", 7.727, 8.277, 15.495], ["Mo", 8.784, 10.808, 15.474], ["Mo", 9.654, 13.367, 15.41], ["Mo", 7.545, 1.487, 15.367], ["Mo", 8.68, 4.068, 15.354], ["Mo", 9.664, 6.514, 15.324], ["Mo", 10.898, 9.12, 15.365], ["Mo", 11.798, 11.606, 15.429], ["Mo", 12.696, 14.128, 15.416], ["Mo", 10.671, 2.281, 15.469], ["Mo", 11.749, 4.788, 15.411], ["Mo", 1.657, 7.27, 15.499], ["Mo", 2.793, 9.793, 15.404], ["Mo", 3.736, 12.238, 15.34], ["Mo", 3.048, 0.611, 13.163], ["Mo", 4.085, 3.137, 13.173], ["Mo", 5.138, 5.583, 13.175], ["Mo", 6.199, 8.123, 13.156], ["Mo", 7.204, 10.608, 13.242], ["Mo", 8.227, 13.092, 13.195], ["Mo", 6.082, 1.225, 13.188], ["Mo", 7.126, 3.73, 13.183], ["Mo", 8.185, 6.247, 13.188], ["Mo", 9.223, 8.74, 13.19], ["Mo", 10.262, 11.251, 13.212], ["Mo", 11.26, 13.756, 13.202], ["Mo", 9.153, 1.883, 13.185], ["Mo", 10.187, 4.373, 13.18], ["Mo", 11.255, 6.896, 13.175], ["Mo", 12.288, 9.398, 13.203], ["Mo", 13.291, 11.916, 13.201], ["Mo", 11.156, 0.036, 13.198], ["Mo", 1.004, 2.525, 13.163], ["Mo", 2.06, 5.059, 13.176], ["Mo", 3.105, 7.515, 13.163], ["Mo", 4.15, 10.049, 13.15], ["Mo", 5.169, 12.52, 13.219], ["Mo", 4.575, 0.93, 10.965], ["Mo", 5.619, 3.431, 10.945], ["Mo", 6.653, 5.934, 10.958], ["Mo", 7.699, 8.446, 10.958], ["Mo", 8.723, 10.94, 10.969], ["Mo", 9.751, 13.441, 10.969], ["Mo", 7.63, 1.556, 10.964], ["Mo", 8.667, 4.065, 10.961], ["Mo", 9.71, 6.567, 10.96], ["Mo", 10.743, 9.08, 10.965], ["Mo", 11.767, 11.575, 10.972], ["Mo", 12.799, 14.078, 10.967], ["Mo", 10.677, 2.192, 10.955], ["Mo", 11.723, 4.702, 10.957], ["Mo", 1.577, 7.213, 10.952], ["Mo", 2.618, 9.712, 10.959], ["Mo", 3.637, 12.215, 10.954], ["Mo", 1.517, 0.31, 10.967], ["Mo", 2.554, 2.82, 10.949], ["Mo", 3.598, 5.318, 10.956], ["Mo", 4.64, 7.819, 10.95], ["Mo", 5.674, 10.33, 10.967], ["Mo", 6.705, 12.816, 10.96], ["Y", 7.516, 3.011, 17.761], ["Y", 1.855, 2.87, 17.683], ["Y", 7.88, 12.598, 17.767], ["Y", 13.45, 12.374, 17.744], ["Y", 4.773, 7.82, 17.675], ["Y", 10.339, 7.689, 17.743], ["Al", 10.288, 4.463, 17.665], ["Al", 4.816, 4.638, 17.803], ["Al", 10.842, 14.13, 17.698], ["Al", 5.11, 14.034, 17.916], ["Al", 7.609, 9.49, 17.862], ["Al", 12.945, 9.219, 17.754], ["Y", 7.631, 6.194, 18.435], ["Y", 1.994, 6.06, 18.449], ["Y", 4.777, 1.393, 18.468], ["Y", 10.303, 1.244, 18.46], ["Y", 4.948, 10.979, 18.526], ["Y", 10.463, 10.972, 18.438], ["Al", 6.11, 3.75, 20.333], ["Al", 11.701, 3.726, 20.297], ["Al", 6.372, 13.326, 20.328], ["Al", 11.962, 13.319, 20.276], ["Al", 3.41, 8.532, 20.32], ["Al", 9.002, 8.554, 20.346], ["Al", 7.49, 1.313, 20.299], ["Al", 1.9, 1.304, 20.317], ["Al", 7.692, 10.918, 20.332], ["Al", 13.267, 10.877, 20.363], ["Al", 4.797, 6.124, 20.27], ["Al", 10.362, 6.096, 20.327], ["Al", 8.958, 3.74, 20.317], ["Al", 3.366, 3.732, 20.29], ["Al", 9.214, 13.348, 20.369], ["Al", 3.613, 13.322, 20.346], ["Al", 6.252, 8.547, 20.307], ["Al", 11.819, 8.539, 20.284], ["Y", 4.677, 1.326, 21.943], ["Y", 10.256, 1.322, 21.939], ["Y", 4.888, 10.911, 21.979], ["Y", 10.484, 10.925, 21.96], ["Y", 1.981, 6.116, 21.93], ["Y", 7.578, 6.124, 21.95], ["Al", 7.514, 2.925, 22.549], ["Al", 1.922, 2.928, 22.54], ["Al", 7.755, 12.528, 22.566], ["Al", 13.332, 12.519, 22.557], ["Al", 4.82, 7.723, 22.54], ["Al", 10.409, 7.718, 22.551], ["Y", 4.757, 4.529, 23.096], ["Y", 10.341, 4.522, 23.1], ["Y", 5.002, 14.122, 23.11], ["Y", 10.594, 14.124, 23.11], ["Y", 2.063, 9.319, 23.112], ["Y", 7.663, 9.328, 23.112]]}, "run_times": ["r²SCAN relaxation of a bulk crystal, in our DFT code (1 atoms): 4 s on 8 vCPUs (AMD EPYC).", "r²SCAN relaxation of a bulk crystal, in our DFT code (6 atoms): 6 s on 16 vCPUs (AMD EPYC).", "r²SCAN relaxation of the bulk crystals on their common plane lattice, in our DFT code (6 atoms): 230 s on 16 vCPUs (Intel Xeon).", "search for the stack's forms with the learned potentials PET-MAD-XS and PET-MAD, 2 runs (204 atoms): 977 to 1,105 s each on 16 vCPUs (AMD EPYC, Intel Xeon).", "r²SCAN relaxation of the stack, in our DFT code, 8 runs (201 to 205 atoms): 38 to 73 s each on one H100.", "r²SCAN single point of a strained bulk crystal, in our DFT code (1 atoms): 47 s on 16 vCPUs (Intel Xeon).", "r²SCAN single point, in our DFT code, 6 runs (90 to 205 atoms): 66 to 289 s each on one H100.", "r²SCAN relaxation of one of the parted halves, in our DFT code, 2 runs (90 to 115 atoms): 17 to 20 s each on one H100.", "PBEsol relaxation of a bulk crystal, in our DFT code (1 atoms): 6 s on 8 vCPUs (AMD EPYC).", "PBEsol relaxation of a bulk crystal, in our DFT code (6 atoms): 7 s on 16 vCPUs (AMD EPYC).", "PBEsol single point, in our DFT code, 3 runs (90 to 205 atoms): 18 to 76 s each on one H100.", "RPBE relaxation of a bulk crystal, in our DFT code (1 atoms): 6 s on 8 vCPUs (AMD EPYC).", "RPBE relaxation of a bulk crystal, in our DFT code (6 atoms): 9 s on 16 vCPUs (Intel Xeon 6975P-C).", "RPBE single point, in our DFT code, 3 runs (90 to 205 atoms): 22 to 46 s each on one H100.", "r²SCAN relaxation of one of the parted halves, in our DFT code (90 atoms): 91 s on 16 vCPUs (AMD EPYC).", "r²SCAN single point, in our DFT code (90 atoms): 2,564 s on 16 vCPUs (AMD EPYC).", "r²SCAN transmission in our DFT code, 2 runs (421 to 422 atoms): 669 to 679 s each on one H100.", "PBEsol transmission in our DFT code (422 atoms): 349 s on one H100.", "LAK transmission in our DFT code (422 atoms): 1,056 s on one H100."]}